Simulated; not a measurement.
{"formula": "VNiZn", "space_group": "Pmmn", "property": "plasma frequency and Fermi velocity", "method": {"name": "r²SCAN", "program": "The DFT code and BoltzTraP2 26.3.1", "known_error": "In our tests on 28 metals, its plasma frequencies missed the measured ones by 13% in the median and were mostly too high, most of all in the magnets Fe and FeSn, at 1.7 and 2.6 times the measured."}, "notes": ["BoltzTraP2 interpolated the bands from 459 irreducible k-points. The sums over the Fermi surface are at 300 K, without spin–orbit coupling. The plasma frequency is Drude's, unscreened. All electrons are taken to have one mean free path λ, which isn't calculated. Correlations that make electrons heavier are left out.", "These are the figures of the magnetic order that is given, and can change much with that order."], "caution": "The crystal's structure or ground state is in some doubt; see the notes after the results.", "values": {"plasma_frequency_eV": 4.14, "rms_fermi_velocity_1e5_m_per_s": 3.57, "resistivity_times_mean_free_path_1e-16_ohm_m2": 11.9, "lowest_plasma_frequency_eV": 3.03, "highest_plasma_frequency_eV": 5.04, "resistivity_times_mean_free_path_along_best_axis_1e-16_ohm_m2": 7.62, "resistivity_times_mean_free_path_along_worst_axis_1e-16_ohm_m2": 26.8}, "structure": {"origin_choice": 2, "cell": {"a": 2.817, "b": 3.09, "c": 8.523}, "sites": [["V", "2a", 0.25, 0.25, 0.0887], ["Ni", "2a", 0.25, 0.25, 0.7537], ["Zn", "2a", 0.25, 0.25, 0.4096]], "relaxed_in": "r²SCAN", "starting_structure": "a calculated one from the Alexandria database"}, "ground_state": {"method": "r²SCAN", "program": "dft", "energy_above_hull_meV_per_atom": 55, "magnetic_order": "antiferromagnetic", "kind_of_order_is_decided_in_this_method": false}, "notes_on_the_results": {"notes": ["The plasma frequency is 5.04 eV along b, 4.09 along a and 3.03 along c, with a root mean square of 4.14. On their own k-mesh, these sums have 0.64 states per eV and atom at the Fermi level.", "The resistivity times λ is 7.62 × 10⁻¹⁶ Ω m² along b, 11.8 along a and 26.8 along c, with a harmonic mean of 11.9.", "The remaining notes are on the crystal's structure and ground state.", "The crystal's relaxation began in space group P4/nmm with 6 atoms in the primitive cell, and didn't keep that symmetry.", "The magnetic order is undecided, since the lowest states are too close to rank with confidence. DFT often gives a metal weak moments that the real one lacks, so this one's may not be real.", "The pattern of the opposed spins is in doubt, since the order that was lowest in rougher runs seems to lack a change of structure by which the ground state gained.", "Against the structure on which the magnetic orders were first compared, the lowest one's relaxation strains the crystal by up to 4.8%."]}, "run_times": {"this_property": ["r²SCAN single point with band energies, 3 runs (6 atoms, 1,144 k-points, spin-polarised): from 26 s (bands at 320 k-points) to 43 s (bands at 180 k-points) on 16 vCPUs (AMD EPYC), summing to 1.7 min.", "BoltzTraP2, band interpolation and Boltzmann transport, 2 runs (6 atoms): 6 s (10 bands, 180 irreducible k-points) and 8 s (12 bands, 459 irreducible k-points) on 4 vCPUs (AMD EPYC).", "Together these used 28 vCPU-minutes."]}}